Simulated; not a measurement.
{"formula": "ZrTeSe", "space_group": "P3m1", "property": "plasma frequency and Fermi velocity", "method": {"name": "r²SCAN+rVV10", "program": "The DFT code and BoltzTraP2 26.3.1", "known_error": "In our tests on 28 metals, its plasma frequencies missed the measured ones by 13% in the median and were mostly too high, most of all in the magnets Fe and FeSn, at 1.7 and 2.6 times the measured."}, "notes": ["BoltzTraP2 interpolated the bands from 776 irreducible k-points. The sums over the Fermi surface are at 300 K, without spin–orbit coupling. The plasma frequency is Drude's, unscreened. All electrons are taken to have one mean free path λ, which isn't calculated. Correlations that make electrons heavier are left out."], "caution": "Some of these results are doubtful; see the notes after them.", "values": {"plasma_frequency_eV": 0.59, "rms_fermi_velocity_1e5_m_per_s": 2.61, "resistivity_times_mean_free_path_1e-16_ohm_m2": 424, "lowest_plasma_frequency_eV": 0.25, "highest_plasma_frequency_eV": 0.7, "resistivity_times_mean_free_path_along_best_axis_1e-16_ohm_m2": 315, "resistivity_times_mean_free_path_along_worst_axis_1e-16_ohm_m2": null}, "structure": {"cell": {"a": 3.892, "c": 6.49}, "sites": [["Zr", "1a", 0, 0, 0], ["Te", "1b", "1/3", "2/3", 0.2857], ["Se", "1c", "2/3", "1/3", 0.7734]], "relaxed_in": "r²SCAN+rVV10", "starting_structure": "a calculated one, made by putting other elements into a structure from the Materials Project or the Crystallography Open Database and relaxing it with the learned potential PET-OMat"}, "ground_state": {"method": "r²SCAN+rVV10", "program": "dft", "energy_above_hull_meV_per_atom": 3, "magnetic_order": "none"}, "notes_on_the_results": {"notes": ["The plasma frequency is 0.70 eV in the ab plane and 0.25 along c, with a root mean square of 0.59. On their own k-mesh, these sums have 0.055 states per eV and atom at the Fermi level.", "The resistivity times λ is 315 × 10⁻¹⁶ Ω m² in the ab plane and 1400 along c, with a harmonic mean of 424. A product of over 999 isn't given as a value, since it is only rough, and the k-mesh's noise can make it far too low.", "In this method it has few carriers, whose number rests on a slight overlap of the bands, so these figures are only rough.", "The remaining notes are on the crystal's structure and ground state.", "The ground state's bands, in r²SCAN+rVV10, touch or overlap only slightly, and that functional can close a real gap.", "Spin–orbit coupling takes the ground state's density of states at the Fermi level from 0.06 to 0.12 per eV per atom."]}, "run_times": {"this_property": ["r²SCAN+rVV10 single point with band energies, 4 runs (3 atoms, 600 k-points): from 14 s (bands at 107 k-points) to 18 s (bands at 320 k-points) on 4 vCPUs (AMD EPYC), summing to 62 s.", "r²SCAN+rVV10 single point with band energies (3 atoms, 600 k-points, bands at 776 k-points): 10 s on 16 vCPUs (AMD EPYC).", "BoltzTraP2, band interpolation and Boltzmann transport, 3 runs (3 atoms, 4 bands): from 3 s (107 irreducible k-points) to 5 s (776 irreducible k-points) on 4 vCPUs (AMD EPYC), summing to 11 s.", "Together these used 7.5 vCPU-minutes."]}}